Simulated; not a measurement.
{"formula": "La4Ni2Cu5", "space_group": "P2/m", "property": "optical response and colour of a metal", "method": {"name": "r²SCAN", "program": "dft", "known_error": "In our tests on 21 metals, its reflectance near 633 nm missed the measured one by 4 percentage points in the median, but by 19 to 28 in copper, TiN and AuAl₂, and in an earlier test by 38 in VN."}, "notes": ["The spectrum is that of independent particles, without local fields or spin–orbit coupling. The free electrons' damping isn't calculated, but taken as 0.1 eV. The transitions between bands are smeared by 0.1 eV, and their lifetimes, which would smooth peaks and dips, are left out.", "A reflectance is a flat surface's at normal incidence, and the colour is that of its mirror reflection in daylight. They and ε are means over polarisations. The film is free-standing and has that mean ε, and the sunlight is AM1.5G. The sphere is far smaller than the wavelength, and a value for a range is a mean over photon energy.", "r²SCAN puts the filled d bands of Cu too high, so any transitions from them begin too low, in a true metal by some tenths of an eV. r²SCAN misplaces the f levels of La, so the transitions from or to them are unreliable.", "The lowest plasmon is taken as the first energy at which ε₁ rises through zero with an ε₂ under 2, or under 5 if that zero is sharp. The strongest peak of energy loss can lie far higher. Over 8 eV ε₁ often grazes zero, so the plasmon can be many eV wide, and another zero could have counted. Its energy hasn't been tested against measurement."], "values": {"unscreened_plasma_energy_of_free_electrons_eV": 3.3, "least_unscreened_plasma_energy_over_polarisations_eV": 3.03, "polarisation_of_plasmon_and_onset": "in the direction in which the crystal conducts best", "lowest_plasmon_eV": 9.71, "interband_onset_eV": null, "reflectance_percent": {"450 nm": 51, "550 nm": 56, "633 nm": 58, "650 nm": 58}, "permittivity_at_633_nm": {"ε1": -4.8, "ε2": 18}, "interband_ε2": {"0.5 eV": 82, "0.75 eV": 47, "1 eV": 37, "1.25 eV": 31, "1.5 eV": 23, "2 eV": 18, "3 eV": 11, "5 eV": 5.2}, "plasmonic_quality_−ε1/ε2_at_633_nm": 0.26, "colour_CIELAB": {"L*": 80, "a*": 0, "b*": 5, "C*": 5}, "sunlight_absorbed_by_an_opaque_piece_percent": 39, "daylight_through_a_10_nm_film_percent": 27, "width_of_hyperbolic_range_eV": 0.0, "absorption_of_a_small_sphere_in_water_um2_per_um3": {"400 to 700 nm": 19, "700 to 1350 nm": 5.4}, "mean_interband_ε2_from_800_to_2500_nm": 40}, "structure": {"cell": {"a": 7.002, "b": 3.991, "c": 8.316, "beta": 92.61}, "sites": [["La", "2m", 0.248, 0, 0.3657], ["La", "2m", 0.2706, 0, 0.8498], ["Ni", "2n", 0.4451, 0.5, 0.6328], ["Cu", "1b", 0, 0.5, 0], ["Cu", "2n", 0.0995, 0.5, 0.6202], ["Cu", "2n", 0.3704, 0.5, 0.1078]], "relaxed_in": "r²SCAN", "starting_structure": "a calculated one from the Alexandria database"}, "ground_state": {"method": "r²SCAN", "program": "dft", "energy_above_hull_meV_per_atom": 70, "magnetic_order": "none"}, "notes_on_the_results": {"notes": ["The free electrons' plasma energy is 3.30 eV (3.5 along b, 3.4 at 5° from a and 3.0 nearly perpendicular to the ab plane). The plasmon is given for light polarised in the direction in which the crystal conducts best. That polarisation's ε₁ first rises through zero at 1.59 eV, but with an ε₂ of 17 that is too damped to count as a plasmon. The lowest zero that is sharp, or has little loss, is the plasmon at 9.71 eV.", "For light polarised in the direction in which the crystal conducts best, the ε₂ of the transitions between bands is already over 1 at 0.3 eV, the lowest energy that is looked at, so no onset is given. A clear window, in which it stays under 1 just above the plasmon, is looked for only where the plasmon lies under 5 eV.", "At 633 nm, depending on the polarisation, the reflectance runs from 53 to 62%, a contrast of 9 points.", "The absorption of a small sphere of it in water has no strong, clear peak between 0.5 and 5 eV, but rises to 103 μm² per μm³ by 5 eV. The sphere's plasmon needs ε₁ near −3.5 and a small ε₂.", "From 2.71 eV to 3.35 eV, ε₁ is negative for one polarisation and positive for another, and that is the widest of several such stretches. But to count as hyperbolic it has to be larger in size than ε₂ in both, and no such range is 0.05 eV wide. Within that stretch it comes nearest at 3.00 eV, where ε is −5.1 + 11i at 43° from a and 1.3 + 12i along b."]}, "run_times": {"this_property": ["r²SCAN single point with independent-particle optics (11 atoms, 252 k-points, 63-point k-mesh for the optics, 215 bands, k·p interpolation between the k-points): 64 s on 16 vCPUs (AMD EPYC)."]}}